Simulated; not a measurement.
{"formula": "Na4CoAuO5", "space_group": "Cmcm", "property": "refractive index and optical absorption", "method": {"name": "r²SCAN+U by independent particles, moved to HSE06's gap, without excitons, local fields, phonons or spin–orbit coupling", "program": "dft", "known_error": "We have no test on magnets, and in our tests on 54 other crystals with direct gaps over 1.2 eV, it missed the refractive index measured below the gap by 3% on average."}, "notes": ["In a magnet one shift for all transitions is crude, and those within an ion's own shell, which colour many such crystals, are missing. If p, d or f levels of Au form a band edge, spin–orbit coupling mixes them, which can brighten a weak or forbidden transition, though not one that parity forbids.", "The onsets share the error of HSE06's gap. In our tests on 44 magnetic insulators of 3d metals, HSE06 missed the measured gap, mostly an edge of absorption, by 0.7 eV on average, and was usually too wide.", "Coordinates of k are in the reciprocal axes of the conventional cell.", "The remaining notes are on the crystal's structure and ground state.", "In our tests on oxides, the gap in r²SCAN with a U missed measured ones by 0.5 eV on average, and was about as often too wide as too narrow.", "r²SCAN+U can choose the wrong magnetic order, or give one to a crystal that really has none."], "structure": {"cell": {"a": 9.44, "b": 5.772, "c": 10.445}, "sites": [["Na", "8e", 0.3298, 0, 0], ["Na", "8g", 0.1857, 0.1741, 0.25], ["Co", "4c", 0, 0.7287, 0.25], ["Au", "4a", 0, 0, 0], ["O", "4c", 0, 0.4256, 0.25], ["O", "16h", 0.1399, 0.1529, 0.6169]], "relaxed_in": "r²SCAN+U (U = 2.3 eV on Co)", "starting_structure": "a measured one from the Crystallography Open Database"}, "values": {"refractive_index_at_long_wavelengths": 1.91, "electronic_permittivity": 3.67, "refractive_index_at_589_nm": 1.98, "refractive_index_at_589_nm_by_polarisation": {"along a": 1.94, "along b": 1.97, "along c": 2.03}, "birefringence_at_long_wavelengths": 0.07, "birefringence_at_589_nm": 0.088, "abbe_number": 19, "onset_of_direct_absorption_at_1_per_μm_eV": 3.86, "onset_above_band_gap_eV": 0.0, "onset_of_direct_absorption_at_10_per_μm_eV": 4.03, "direct_absorption_at_589_nm_per_μm": 0, "efficiency_of_an_ideal_solar_cell_0.5_μm_thick_by_direct_absorption_percent": 0.1}, "ground_state": {"method": "r²SCAN+U", "program": "dft", "energy_above_hull_meV_per_atom": 12, "magnetic_order": "antiferromagnetic"}, "notes_on_the_results": {"notes": ["Every transition is moved up by 1.32 eV, which makes the least direct gap 3.86 eV, as in HSE06. That is also its band gap.", "The transition across r²SCAN+U's least direct gap, at a point near k = (0, 0.2, 0.5), is weak: its Kane energy 2|p|²/m is 0.03 eV, as a mean over polarisations (0.00 along a, 0.09 along b and 0.00 along c). The first transition at that point whose mean Kane energy is 1 eV or more lies 2.31 eV higher.", "The polarisations' onsets lie close together: their spread, from where one reaches 1 per μm to where all do, is 0.03 eV.", "Up to 11 eV, the mean ε₂, smoothed, has peaks of 2.0 at 4.5 eV, 4.9 at 5.4 eV, 4.9 at 6.4 eV and 2.1 at 9.1 eV."]}, "run_times": {"this_property": ["HSE06 single point with band energies (22 atoms, 32 k-points, bands at 5 k-points, spin-polarised): 2.3 min on 16 vCPUs (AMD EPYC).", "r²SCAN+U single point with independent-particle optics, 2 runs (22 atoms, 144 k-points, spin-polarised): 72 s (1 k-point for the optics, 44 empty bands) and 9.1 min (73 empty bands) on 16 vCPUs (AMD EPYC).", "Together these used 3.3 vCPU-hours."]}}